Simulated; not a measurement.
{"material": "amorphous Ge₂₇As₂₅Te₂₉Se₁₉", "family": "infrared chalcogenide glasses", "design": {"base": "Ge", "second": "Te", "second_percent": 29, "third": "Se", "third_percent": 19, "fourth": "As", "fourth_percent": 25}, "nominal_atomic_percent": {"As": 25.0, "Ge": 27.0, "Se": 19.0, "Te": 29.0}, "method": "A learned potential (a NEP) cooled 6 melts of about 100 atoms (starting temperature 1200 K) at 0.7 K/ps, under 0.3 GPa, and another, PET-MAD, annealed them. r²SCAN+rVV10 then relaxed each glass's atoms and volume at 0 K. The melts were cooled under a load, which was chosen to bring six trial glasses near their measured densities. So fast a quench leaves more disorder than a real glass has, and the composition may really crystallise or unmix. VASP then calculated the cells in r²SCAN+rVV10 at one k-point, without spin. A cell counts as relaxed if no force is over 0.15 eV/Å. A learned potential proposes how the ions follow a strain or a field, and directions in which it slides are pinned. That can leave one cell's modulus a fifth too high. The moduli are Voigt's averages, an upper bound. Neighbours are counted within 0.4 Å of the sum of their covalent radii but not across four-membered rings, and their means are over the atoms. The mean bond length averages each kind of bond's median. The formation energy is from the elements' crystals and molecules, whose runs had their own cutoff and k-meshes, with no correction. The electrons' responses are plain r²SCAN's. The spectrum is of independent electrons on a finer mesh, with the empty bands raised by HSE06's shift. Tauc's line is fitted where α is 100,000 to 400,000 per cm. The index is at 1550 nm, from that spectrum alone. The index leaves out the defects' absorption, below the Tauc gap or under 0.25 eV in r²SCAN. A nearly gapless cell's index can be a fifth from the others'.", "check_against_measurements": {"summary": "Against measurements on chalcogenide films and glasses, this method's mean error, and its root-mean-square error in a change, were: density 3% low and 4% (32 cases, and 1 with no value); Young's modulus 14% low and 20% (32 cases); index 7% high and 11% (18 cases); dielectric constant κ 4% high and 24% (8 cases, and 2 with no value); Tauc gap 22% low and 29% (27 cases). Over amorphous materials of all sorts, they were 1% high and 2% for 50 bond lengths, and 1% high and 13% for 53 coordination numbers. Between like materials the Tauc gap did no better than predicting no change. There were too few cases to judge dielectric constant κ. No formation energy or thermal conductivity was compared.", "properties": {"density": {"bar": "met", "least_change_taken_as_resolved": "10%"}, "Young's modulus": {"bar": "missed, with an error in a change of 20%, against a bar of 13% and 44% for predicting no change", "least_change_taken_as_resolved": "22%"}, "refractive index": {"bar": "missed, with an error in a change of 11%, against a bar of 3.5% and 22% for predicting no change", "least_change_taken_as_resolved": "13%"}, "mean bond length": {"bar": "missed, with an error in a change of 2.7% among films, against a bar of 2% and 22% for predicting no change", "least_change_taken_as_resolved": "4%"}, "mean coordination number": {"bar": "missed, with an error in a change of 13% (15% among films), against a bar of 10% and 69% for predicting no change", "least_change_taken_as_resolved": "17%"}}, "failed": {"Tauc gap, between like materials": "an error in a change of 29%, against a bar of 9% and 24% for predicting no change"}}, "remarks": ["Tauc's line is fitted to the cells' mean r²SCAN spectrum of independent electrons, raised by that much, where α is 100,000 to 400,000 cm⁻¹."], "caution": "Some of these results are doubtful; see the notes after them.", "density_g_per_cm3": {"mean": 4.999, "standard_error": 0.013, "cells": 6}, "youngs_modulus_gpa": {"mean": 23.95, "standard_error": 0.681, "cells": 6}, "refractive_index": {"mean": 3.915, "standard_error": 0.077, "cells": 4}, "static_dielectric_constant": {"mean": 19.12, "standard_error": 1.909, "cells": 3}, "tauc_gap_ev": {"mean": 0.736, "standard_error": 0.076, "cells": 4}, "mean_coordination": {"mean": 2.8, "standard_error": 0.007, "cells": 6}, "mean_bond_length_angstrom": {"mean": 2.539, "standard_error": 0.002, "cells": 6}, "formation_energy_ev_per_atom": {"mean": 0.004, "standard_error": 0.003, "cells": 6}, "reuss_lower_bound_on_youngs_modulus_gpa": 22.363, "neighbours": {"As": {"As": {"number": 1.227, "median_distance_angstrom": 2.502}, "Ge": {"number": 0.82, "median_distance_angstrom": 2.489}, "Se": {"number": 0.273, "median_distance_angstrom": 2.407}, "Te": {"number": 0.727, "median_distance_angstrom": 2.649}}, "Ge": {"As": {"number": 0.759, "median_distance_angstrom": 2.489}, "Ge": {"number": 0.284, "median_distance_angstrom": 2.523}, "Se": {"number": 1.191, "median_distance_angstrom": 2.407}, "Te": {"number": 1.512, "median_distance_angstrom": 2.643}}, "Se": {"As": {"number": 0.36, "median_distance_angstrom": 2.407}, "Ge": {"number": 1.693, "median_distance_angstrom": 2.407}}, "Te": {"As": {"number": 0.626, "median_distance_angstrom": 2.649}, "Ge": {"number": 1.408, "median_distance_angstrom": 2.643}, "Te": {"number": 0.138, "median_distance_angstrom": 2.798}}}, "spectrum": {"note": "Near and below the gap it includes the defect states that so fast a quench leaves.", "photon_energy_ev": [0.2, 0.7, 1.2, 1.7, 2.2, 2.7, 3.2, 3.7], "epsilon_2": [0.0, 2.03, 4.249, 7.306, 9.685, 11.376, 12.056, 12.228]}, "notes_on_the_results": {"remarks": ["Cell 4 gave no response to a field. Its ε∞ was very uneven or far too large, as a level in the gap can make it, and is left out.", "Cell 2's response to a field is kept, but is doubtful. Its gap in r²SCAN is under 0.25 eV on the spectrum's finer mesh, and defect levels often inflate such a cell's ε∞, which here is 11.9.", "Cell 3's response to a field is kept, but is doubtful. Its gap in r²SCAN is under 0.25 eV on the spectrum's finer mesh, and defect levels often inflate such a cell's ε∞, which here is 13.7.", "Where a cell's gap on that mesh is over 0.25 eV, ε∞ is 12.6.", "HSE06's highest filled and lowest empty levels at Γ, which may be a defect's, lie 0.90, 0.61, 0.66, 1.06 eV apart in the cells. It puts the six levels on each side of the gap 0.35 eV further apart, on average, than r²SCAN does.", "The cells' own indices are 4.056, 3.710, 3.878, 4.016, and those cells' mean density is 5.002 g/cm³.", "These cells' mean spectrum absorbs at the index's wavelength (α is about 30,000 cm⁻¹), so that figure is the real part."]}, "run_times": ["melt and quench on a learned NEP in LAMMPS, and an anneal on PET-MAD-S 1.6, 6 runs (96 to 104 atoms): 1,027 to 1,681 s each on 4 vCPUs (AMD EPYC).", "r²SCAN+rVV10 relaxation in VASP, 6 runs (96 to 104 atoms): 466 to 2,291 s each on 16 vCPUs (AMD EPYC).", "r²SCAN response to a field in VASP, 4 runs (96 to 104 atoms): 2,723 to 4,114 s each on 16 vCPUs (AMD EPYC).", "r²SCAN+rVV10 force constants in VASP, 4 runs (96 to 104 atoms): 409 to 952 s each on 16 vCPUs (AMD EPYC, Intel Xeon).", "r²SCAN+rVV10 elastic constants in VASP, 6 runs (96 to 104 atoms): 875 to 1,734 s each on 16 vCPUs (AMD EPYC, Intel Xeon).", "HSE06 levels in VASP, 4 runs (96 to 104 atoms): 191 to 206 s each on 16 vCPUs (AMD EPYC, Intel Xeon).", "r²SCAN optical spectrum in VASP, 4 runs (96 to 104 atoms): 421 to 758 s each on 16 vCPUs (AMD EPYC)."]}